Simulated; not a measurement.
{"formula": "Cs2CdSn3Se8", "space_group": "P2_12_12_1", "property": "relaxed structure and ground state", "method": {"name": "r²SCAN+rVV10", "program": "dft", "spin_orbit_shift_from": {"band gap": "r²SCAN+rVV10+SOC", "formation energy": "r²SCAN+rVV10+SOC"}, "in_general": "The crystal is relaxed with density functional theory in a plane-wave PAW code, using r²SCAN+rVV10, with spin. That is r²SCAN, a meta-GGA functional, with the nonlocal rVV10 term for dispersion forces. DFT starts from a learned potential's guess (PET-MAD or PET-OMat) where that lies near the starting structure, and from the starting structure too where the guess goes far. A few collinear magnetic orders are tried wherever a moment survives, and the relaxation keeps the starting symmetry unless such an order lowers it. All this is at 0 K, for perfectly ordered crystals, without zero-point energy, spin–orbit coupling or a Hubbard U."}, "structure": {"cell": {"a": 7.962, "b": 12.67, "c": 18.559}, "sites": [["Cs", "4a", 0.2442, 0.1844, 0.1565], ["Cs", "4a", 0.249, 0.8787, 0.0499], ["Cd", "4a", 0.0169, 0.9978, 0.3461], ["Sn", "4a", 0.0077, 0.479, 0.6535], ["Sn", "4a", 0.2341, 0.4258, 0.9847], ["Sn", "4a", 0.2393, 0.4433, 0.3231], ["Se", "4a", 0.0088, 0.1163, 0.9499], ["Se", "4a", 0.0151, 0.107, 0.7376], ["Se", "4a", 0.0253, 0.8751, 0.2298], ["Se", "4a", 0.0337, 0.8682, 0.4587], ["Se", "4a", 0.2358, 0.6323, 0.1588], ["Se", "4a", 0.2352, 0.6239, 0.9542], ["Se", "4a", 0.2411, 0.8596, 0.8506], ["Se", "4a", 0.2411, 0.6418, 0.3546]], "relaxed_in": "r²SCAN+rVV10", "starting_structure": "a measured one from the Crystallography Open Database", "before_relaxation": {"space_group": "P2_12_12_1", "cell": {"a": 7.934, "b": 12.734, "c": 18.539}, "sites": [["Cs", "4a", 0.2448, 0.1832, 0.1571], ["Cs", "4a", 0.2498, 0.8736, 0.0512], ["Cd", "4a", 0.0209, 0.9972, 0.3468], ["Sn", "4a", 0.01, 0.4796, 0.6529], ["Sn", "4a", 0.2336, 0.427, 0.9847], ["Sn", "4a", 0.2373, 0.4468, 0.3217], ["Se", "4a", 0.0069, 0.115, 0.9499], ["Se", "4a", 0.0128, 0.1049, 0.7381], ["Se", "4a", 0.0255, 0.8781, 0.2302], ["Se", "4a", 0.0344, 0.8698, 0.4599], ["Se", "4a", 0.2333, 0.6292, 0.1587], ["Se", "4a", 0.2357, 0.6217, 0.9516], ["Se", "4a", 0.2375, 0.8613, 0.8516], ["Se", "4a", 0.241, 0.6423, 0.3559]]}}, "values": {"volume_Å3_per_atom": 33.43, "density_g_per_cm3": 4.85, "formation_energy_eV_per_atom": -0.79, "cohesive_energy_eV_per_atom": 3.28, "band_gap_eV": 1.53, "least_direct_gap_eV": 1.53, "formation_energy_with_spin_orbit_eV_per_atom": -0.788, "band_gap_with_spin_orbit_eV": 1.45, "magnetic_order": "none"}, "measured": ["Measured at an unlisted temperature: a = 7.934 Å, b = 12.734 Å and c = 18.539 Å (Morris et al., Chemistry of Materials, 2013; COD 4001813). The relaxed volume is the same. In the measured cell, the relaxed fractional coordinates put every atom within 0.07 Å of its measured place."], "notes_on_the_results": {"notes": ["Relaxed Cs₂CdSn₃Se₈: space group P2_12_12_1, 56 atoms in the primitive cell, 33.43 Å³ per atom, 4.85 g/cm³", "Neighbours: Cs1 has 11 Se at 3.65 to 4.50 Å, 1 Cs at 4.35 Å, 4 Sn at 4.42 to 4.70 Å and 2 Cd at 4.48 and 4.61 Å [1 more Se at 5.18 Å]. Cs2 has 9 Se at 3.69 to 4.09 Å. Cd has 4 Se (2 at 2.64 and 2 at 2.66 Å) [CdSe₄ tetrahedron, angles 97 to 118°]. Sn1, Sn2 and Sn3 have 4 Se at 2.48 to 2.60 Å [SnSe₄ tetrahedron, angles 96 to 118°]. Se1, Se2 and Se6 have 2 Sn at 2.55 to 2.60 Å (83 to 100° apart) and 3 Cs at 3.69 to 4.42 Å. Se3 has 1 Sn at 2.48 Å, 1 Cd at 2.66 Å (Sn–Se–Cd 95°) and 3 Cs (1 at 3.78, 1 at 3.86 and 1 at 4.50 Å). Se4 has 1 Sn at 2.49 Å, 1 Cd at 2.66 Å (Sn–Se–Cd 96°) and 3 Cs (1 at 3.86, 1 at 4.02 and 1 at 4.13 Å). Se5 has 1 Sn at 2.48 Å, 1 Cd at 2.64 Å (Sn–Se–Cd 105°) and 1 Cs at 3.72 Å. Se7 has 1 Sn at 2.49 Å, 1 Cd at 2.64 Å (Sn–Se–Cd 99°) and 2 Cs at 3.65 and 3.71 Å. Se8 has 2 Sn at 2.57 and 2.58 Å (84° apart) and 2 Cs at 3.91 and 4.14 Å. The shortest Sn–Sn distance is 3.43 Å and Cd–Sn 3.81 Å.", "Formation energy: −0.790 eV per atom, from bcc Cs (space group Im-3m), hcp Cd (space group P6_3/mmc), grey Sn (space group Fd-3m) and trigonal Se (space group P3_121).", "Magnetism: no moments survive from a start with parallel spins.", "Band gap (r²SCAN+rVV10): 1.53 eV, direct, at Γ.", "Band gap in r²SCAN+rVV10, with spin–orbit coupling: 1.45 eV, against 1.53 eV without it. With it the gap is direct, or nearly so.", "In r²SCAN+rVV10 the coupling raises the formation energy by 0.002 eV per atom, to −0.788."]}, "run_times": {"this_calculation": ["The learned potential PET-MAD, first guess at the structure, which DFT may not use (56 atoms): 19 s on 4 vCPUs (AMD EPYC).", "r²SCAN+rVV10 single point, 3 runs (56 atoms): from 37 s (4 k-points) to 2.0 min (6 k-points, spin-polarised) on 16 vCPUs, summing to 4.6 min.", "r²SCAN+rVV10 relaxation (56 atoms, 6 k-points, 6 steps): 2.8 min on 16 vCPUs (Intel Xeon).", "r²SCAN+rVV10 single point with band energies, 3 runs (56 atoms, 6 k-points): from 77 s (bands at 8 k-points) to 2.1 min (bands at 27 k-points) on 16 vCPUs, summing to 4.7 min.", "r²SCAN+rVV10+SOC single point with band energies (56 atoms, 4 k-points, bands at 12 k-points): 7.3 min on 16 vCPUs (Intel Xeon).", "Together these used 5.2 vCPU-hours."]}}